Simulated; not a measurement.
{"formula": "Mg5Ti13O30", "space_group": "Cm", "property": "band gap and magnetic moments under pressure", "method": {"name": "r²SCAN+U (U = 1.4 eV on Ti), from cells of slightly less and more volume with the shape and atoms relaxed, at 0 K", "program": "dft", "known_error": "In our tests of r²SCAN on nine mostly stiff crystals without moments, the gap's dE/d ln V was on average 1.0 eV from the measured one and its dE/dP 7 meV per GPa, though a soft crystal's error per GPa can be many times that, and those tests say nothing of a magnet's slopes."}, "notes": ["The remaining notes are on the crystal's structure and ground state.", "r²SCAN+U can choose the wrong magnetic order, or give one to a crystal that really has none.", "A U can give moments to a compound with one d electron that really has none, as it does the metal SrVO₃, and VO₂, whose ions really pair.", "With a U, an order of the d orbitals can distort a crystal far more than it really does."], "caution": "The crystal's structure or ground state is in some doubt; see the notes after the results.", "values": {"gap_slope_with_pressure_meV_per_GPa": -15.3, "gap_slope_with_log_volume_eV": 2.67, "least_direct_gap_slope_with_log_volume_eV": null, "log_moment_slope_with_log_volume": null, "hydrostatic_bulk_modulus_GPa": 174}, "structure": {"cell": {"a": 10.448, "b": 20.053, "c": 10.575, "beta": 96.41}, "sites": [["Mg", "2a", 0, 0, 0], ["Mg", "2a", 0.1641, 0, 0.3317], ["Mg", "2a", 0.4993, 0, 0.0011], ["Mg", "2a", 0.6648, 0, 0.3319], ["Mg", "4b", 0.1564, 0.2499, 0.535], ["Mg", "4b", 0.3246, 0.2501, 0.8707], ["Mg", "4b", 0.4904, 0.2499, 0.2038], ["Ti", "2a", 0.3337, 0, 0.6664], ["Ti", "2a", 0.8334, 0, 0.667], ["Ti", "4b", 0.0482, 0.3419, 0.9787], ["Ti", "4b", 0.0491, 0.1587, 0.9808], ["Ti", "4b", 0.1067, 0.0936, 0.5546], ["Ti", "4b", 0.1068, 0.4064, 0.5544], ["Ti", "4b", 0.2162, 0.3415, 0.3111], ["Ti", "4b", 0.2168, 0.1581, 0.3132], ["Ti", "4b", 0.2722, 0.4068, 0.8923], ["Ti", "4b", 0.2729, 0.0933, 0.8927], ["Ti", "4b", 0.3807, 0.3398, 0.6474], ["Ti", "4b", 0.3834, 0.1586, 0.6464], ["Ti", "4b", 0.4381, 0.4089, 0.2232], ["Ti", "4b", 0.4389, 0.0913, 0.2246], ["O", "2a", 0.0093, 0, 0.1941], ["O", "2a", 0.1793, 0, 0.5301], ["O", "2a", 0.3442, 0, 0.8598], ["O", "2a", 0.5088, 0, 0.1953], ["O", "2a", 0.6826, 0, 0.529], ["O", "2a", 0.8438, 0, 0.8606], ["O", "4b", 0.0327, 0.1808, 0.5877], ["O", "4b", 0.0379, 0.3203, 0.584], ["O", "4b", 0.0643, 0.0917, 0.3731], ["O", "4b", 0.0671, 0.4076, 0.3717], ["O", "4b", 0.0871, 0.3444, 0.1637], ["O", "4b", 0.088, 0.1553, 0.1648], ["O", "4b", 0.1227, 0.4315, 0.9501], ["O", "4b", 0.1237, 0.0687, 0.9509], ["O", "4b", 0.1463, 0.2511, 0.3398], ["O", "4b", 0.1992, 0.1816, 0.9193], ["O", "4b", 0.1997, 0.3188, 0.9183], ["O", "4b", 0.2357, 0.0913, 0.7057], ["O", "4b", 0.2371, 0.4085, 0.7059], ["O", "4b", 0.2489, 0.1563, 0.4947], ["O", "4b", 0.2583, 0.346, 0.4952], ["O", "4b", 0.2881, 0.4317, 0.2806], ["O", "4b", 0.289, 0.0685, 0.2846], ["O", "4b", 0.3099, 0.2531, 0.6746], ["O", "4b", 0.3664, 0.3189, 0.2519], ["O", "4b", 0.3667, 0.1812, 0.2538], ["O", "4b", 0.3991, 0.0925, 0.0399], ["O", "4b", 0.4001, 0.4067, 0.0386], ["O", "4b", 0.421, 0.1573, 0.836], ["O", "4b", 0.4228, 0.3444, 0.8314], ["O", "4b", 0.4578, 0.4334, 0.618], ["O", "4b", 0.4588, 0.0652, 0.6161], ["O", "4b", 0.4803, 0.2511, 0.0092]], "relaxed_in": "r²SCAN+U (U = 1.4 eV on Ti)", "starting_structure": "a calculated one from the Materials Project"}, "ground_state": {"method": "r²SCAN+U", "program": "dft", "energy_above_hull_meV_per_atom": 0, "band_gap_eV": 0.39, "magnetic_order": "ferromagnetic", "kind_of_order_is_decided_in_this_method": false}, "notes_on_the_results": {"notes": ["With 1% less and more volume (steps of 0.01 in ln V), and the shape and atoms relaxed, in the same magnetic order, the pressure changes by +1.78 and −1.71 GPa, which is a bulk modulus of 174 GPa. Each 1% of volume changes a by 0.32%, b by 0.43% and c by 0.26%, and the angles too.", "The r²SCAN+U gap changes by −26 meV when squeezed and by +27 meV when stretched, so dE/d ln V is 2.67 eV and dE/dP is −15.3 meV per GPa.", "The least direct gap is given no slope, since the cell folds the bands of a smaller one.", "The moments are too weak for a slope, at 0.050 μB per atom. From the squeezed cell to the stretched one, the integral of the spin density's size is 0.050, 0.050 and 0.049 μB per atom.", "The remaining notes are on the crystal's structure and ground state.", "The crystal's relaxation began in space group Pm with 48 atoms in the primitive cell, and didn't keep that symmetry.", "The magnetic order is undecided, since the lowest states are too close to rank with confidence."]}, "run_times": {"this_property": ["r²SCAN+U relaxation in a fixed cell, 7 runs (96 atoms, 36 k-points, spin-polarised): from 5.1 min (1 step) to 19 min (7 steps) on 16 vCPUs (AMD EPYC), summing to 99 min.", "r²SCAN+U single point with band energies, 3 runs (96 atoms, 36 k-points, bands at 47 k-points, spin-polarised): 5.9 to 7.8 min each on 16 vCPUs (AMD EPYC), summing to 21 min.", "Together these used 32 vCPU-hours."]}}